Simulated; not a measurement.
{"formula": "MgGeAs2", "space_group": "I-42d", "property": "core-level binding energy in X-ray photoemission", "of": {"line": "As 3d5/2"}, "method": {"name": "HSE06 without the valence electrons' spin–orbit coupling, with a core electron taken out of one atom in a supercell of 64 atoms, and the valence electrons relaxed (ΔSCF)", "program": "dft", "known_error": "In our tests without moments, this calculation in HSE06 put 15 measured lines of elements past Ti too low by 0.4 to 2.8 eV, so only differences between one element's crystals should be set against measurements."}, "notes": ["The hole leaves the supercell charged. The DFT code adds 0.18 eV for its periodic images, with the electrons' permittivity of 9.7 to 10.6 that it gives in r²SCAN.", "Counted from the valence band's top, an energy tells as much of that top as of the atom's charge, and a spectrum that is counted from the Fermi level would lie higher.", "The energies are the calculation's own, with no measured line to set their scale. In the supercell, the DFT code's search for a lower state of the electrons was off. Satellites, vibrations and surfaces are left out.", "The remaining notes are on the crystal's structure and ground state.", "The gap in r²SCAN is typically 20 to 30% too narrow, by our tests."], "values": {"binding_energy_from_the_valence_band_top_eV": 39.76, "counted_from": "the valence band's top"}, "structure": {"cell": {"a": 5.963, "c": 11.097}, "sites": [["Mg", "4a", 0, 0, 0], ["Ge", "4b", 0, 0, 0.5], ["As", "8d", 0.2753, 0.25, 0.125]], "relaxed_in": "r²SCAN", "starting_structure": "a calculated one from the Materials Project"}, "ground_state": {"method": "r²SCAN", "program": "dft", "energy_above_hull_meV_per_atom": 8, "magnetic_order": "none"}, "notes_on_the_results": {"notes": ["The same calculation in plain r²SCAN gives 40.83 eV. Part of that difference is the core's own, and alike in all of the element's crystals."]}, "run_times": {"this_property": ["HSE06 single point (8 atoms, 72 k-points): 41 s on 16 vCPUs (AMD EPYC).", "r²SCAN DFPT permittivity and Born charges with their ground state (8 atoms, 5×5×5 k-mesh, 8×8×8 non-uniform k-mesh for the field's response in a reduced basis): 3.4 min on 16 vCPUs (Intel Xeon).", "pydefect, image-charge correction: 2 s on 4 vCPUs (Intel Xeon).", "HSE06 ΔSCF core-level binding energy from a ground state and a spin-polarised core-hole run (64 atoms, 9 k-points): 79 min on 32 vCPUs (Intel Xeon).", "r²SCAN single point (8 atoms, 72 k-points): 7 s on 4 vCPUs (AMD EPYC).", "r²SCAN ΔSCF core-level binding energy from a ground state and a spin-polarised core-hole run (64 atoms, 9 k-points): 2.1 min on 16 vCPUs (AMD EPYC).", "Together these used 44 vCPU-hours."]}}